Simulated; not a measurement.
{"formula": "BaSr2In2O6", "space_group": "I4mm", "property": "orbital make-up of the electronic states", "method": {"name": "r²SCAN, with Löwdin's projections of the states", "program": "our DFT code", "known_error": "In our tests on 61 crystals, our DFT code and VASP agreed within 0.05 eV on a centre and 1 point on a share nine times in ten, but another choice of orbitals often changes a share by 10 to 60% of itself, and typically moves a centre by 0.1 eV, or by 0.3 for an early metal's d and 0.7 for a metal's p."}, "notes": ["Our DFT code projects the states on free atoms' orbitals, made orthogonal by Löwdin's method, and our own script averages over energy, so counts and shares are approximate.", "A shell's centre is the mean energy of the middle 80% of its filled states, over all its element's atoms, and its marks are the means around their 10% and 90% points. Its count includes its share of the bonds, so a formally empty shell has one too.", "What a shell has below the lowest energy that is counted, as in the 2s bands of N, O and F, is left out, so its count can be short.", "Energies are from the valence-band top, and states are counted down to −12 eV, or −17 for Ba 5p and In 5s. A shell may have gaps between its marks, so its centre is a mean and needn't be a level. Weight in a distant band can pull a mark far out, and the centre too.", "The shares of the highest filled and the lowest empty state are means over any states that are degenerate with them. Those within 0.3 eV can differ, since a flatter band nearby can outweigh that state.", "The rest of the states lies in shells that aren't named, such as most elements' outer s, or in no orbital, as between the atoms. At the lowest empty state it is so large that the named shells are a poor description. Most metals' empty p shells aren't projected on, so their neighbours' counts and shares take in part of that weight.", "The empty d shells of Ba and Sr are projected on for the shares, and not for the counts.", "The d shells of Ba and Sr are wide enough to take in part of the neighbours' states, so their weight in the filled states can be too high.", "These states are calculated without spin–orbit coupling, which would split Ba 5p and In 5p.", "The remaining notes are on the crystal's structure and ground state.", "The gap of an oxide of Zn, Cd, In or tetravalent Sn in r²SCAN is often half the real one."], "values": {"filled_shells": {"Ba 5p": {"electrons_per_atom": 5.9, "centre_eV": -11.03, "lower_mark_eV": -11.4, "upper_mark_eV": -10.3}, "In 5s": {"electrons_per_atom": 0.6, "centre_eV": -5.12, "lower_mark_eV": -7.1, "upper_mark_eV": -3.6}, "In 5p": {"electrons_per_atom": 0.8, "centre_eV": -2.95, "lower_mark_eV": -5.1, "upper_mark_eV": -1.6}, "O 2p": {"electrons_per_atom": 5.2, "centre_eV": -1.73, "lower_mark_eV": -3.8, "upper_mark_eV": -0.8}}, "shares_within_0.3_eV_of_the_valence_band_top_percent": {"O 2p": 93, "the rest": 7}, "shares_within_0.3_eV_of_the_conduction_band_bottom_percent": {"In 5s": 30, "O 2p": 16, "In 5p": 11, "Sr 4d": 7, "Ba 5d": 1, "the rest": 37}, "shares_of_the_highest_filled_state_percent": {"O 2p": 92, "the rest": 8}, "shares_of_the_lowest_empty_state_percent": {"In 5s": 31, "O 2p": 11, "In 5p": 9, "Sr 4d": 5, "the rest": 44}}, "structure": {"cell": {"a": 4.143, "c": 20.713}, "sites": [["Ba", "2a", 0, 0, 0], ["Sr", "2a", 0, 0, 0.1837], ["Sr", "2a", 0, 0, 0.3643], ["In", "2a", 0, 0, 0.5843], ["In", "2a", 0, 0, 0.7811], ["O", "2a", 0, 0, 0.4827], ["O", "2a", 0, 0, 0.8807], ["O", "4b", 0, 0.5, 0.1057], ["O", "4b", 0, 0.5, 0.2637]], "relaxed_in": "r²SCAN", "starting_structure": "a calculated one from the Materials Project"}, "ground_state": {"method": "r²SCAN", "program": "our DFT code", "energy_above_hull_meV_per_atom": 46, "magnetic_order": "none"}, "notes_on_the_results": {"notes": ["The highest energy at which Ba 5p holds most of the states is −10.87 eV, and the next band begins 4.25 eV above that."]}, "run_times": {"this_property": ["Our DFT code, r²SCAN single point with density of states, 2 runs (11 atoms, 6×6×6 k-mesh, 14×14×14 k-mesh for the density of states): 27 to 32 s each on 16 vCPUs (AMD EPYC).", "Of these, the runs added for the analysis of the shells (methods run: r²SCAN) used 8.5 vCPU-minutes.", "Of these, the runs added for the analysis of the band edges (methods run: r²SCAN) used 7.2 vCPU-minutes.", "A calculation may also rest on runs that weren't added for it."]}}